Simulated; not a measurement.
{"formula": "Na2PuSnTe4", "space_group": "P2/m", "property": "plasma frequency and Fermi velocity", "method": {"name": "r²SCAN+rVV10", "program": "The DFT code and BoltzTraP2 26.3.1", "known_error": "In our tests on 28 metals, its plasma frequencies missed the measured ones by 13% in the median and were mostly too high, most of all in the magnets Fe and FeSn, at 1.7 and 2.6 times the measured."}, "notes": ["BoltzTraP2 interpolated the bands from 2222 irreducible k-points. The sums over the Fermi surface are at 300 K, without spin–orbit coupling. The plasma frequency is Drude's, unscreened. All electrons are taken to have one mean free path λ, which isn't calculated. Correlations that make electrons heavier are left out.", "In reality an actinide's 5f bands are much changed by spin–orbit coupling and by correlation, which are left out, so these figures are only a rough guide wherever those bands reach the Fermi level.", "These are the figures of the magnetic order that is given, and can change much with that order.", "The remaining notes are on the crystal's structure and ground state.", "A partly filled 5f shell has several states in r²SCAN, and a calculation can end in one that is up to 0.1 eV per atom above the lowest, with another gap and another ranking of the magnetic orders. In our tests, r²SCAN's volumes for metals with moments on plutonium ran from 6% too small to 10% too large.", "The ground state's moments on plutonium are the spins alone, without the orbital moments that spin–orbit coupling brings. The real moments on plutonium, and their order, may be quite different, and in many such metals they vanish.", "DFT can miss strong correlation in the 5f bands of plutonium, so the real states at the Fermi level may be quite different.", "r²SCAN+rVV10 can give a metal moments that are too large, or that the real one lacks, and can choose the wrong order."], "caution": "The crystal's structure or ground state is in some doubt; see the notes after the results.", "structure": {"cell": {"a": 7.797, "b": 4.404, "c": 7.789, "beta": 108.97}, "sites": [["Na", "1a", 0, 0, 0], ["Na", "1f", 0, 0.5, 0.5], ["Pu", "1e", 0.5, 0.5, 0], ["Sn", "1g", 0.5, 0, 0.5], ["Te", "2m", 0.2635, 0, 0.7493], ["Te", "2n", 0.2646, 0.5, 0.2579]], "relaxed_in": "r²SCAN+rVV10", "starting_structure": "a calculated one from the Alexandria database"}, "values": {"plasma_frequency_eV": 1.88, "rms_fermi_velocity_1e5_m_per_s": 3.4, "resistivity_times_mean_free_path_1e-16_ohm_m2": 50.1, "lowest_plasma_frequency_eV": 1.23, "highest_plasma_frequency_eV": 2.28, "resistivity_times_mean_free_path_along_best_axis_1e-16_ohm_m2": 34.9, "resistivity_times_mean_free_path_along_worst_axis_1e-16_ohm_m2": 104, "spin_polarisation_of_current_percent": -7}, "ground_state": {"method": "r²SCAN+rVV10", "program": "dft", "energy_above_hull_meV_per_atom": 22, "magnetic_order": "ferrimagnetic", "kind_of_order_is_decided_in_this_method": false}, "notes_on_the_results": {"notes": ["The plasma frequency is 2.28 eV along b, 1.97 at 4° from c and 1.23 at 4° from the normal to the bc plane, with a root mean square of 1.88.", "The resistivity times λ is 34.9 × 10⁻¹⁶ Ω m² along b, 46.3 at 6° from c and 104 at 6° from the normal to the bc plane, with a harmonic mean of 50.1.", "The mean plasma frequency is 1.28 eV for the majority spin and 1.38 eV for the minority spin, which add in squares. In these sums the two spins have 0.16 and 0.21 states per eV and atom, with root-mean-square velocities of 3.47 and 3.34 × 10⁵ m/s. With one relaxation time, the current's spin polarisation is 7%, in favour of the minority spin.", "The remaining notes are on the crystal's structure and ground state.", "Its opposed Pu moments are equal, as in an antiferromagnet, and it counts as ferrimagnetic only because the cell that was calculated lacks the symmetry that relates their sites in the structure that is given.", "In its magnetic order, a distortion shifts atoms by up to 0.02 Å, which is averaged out in the structure that is given.", "Spin–orbit coupling takes the ground state's density of states at the Fermi level from 0.38 to 0.51 per eV per atom."]}, "run_times": {"this_property": ["r²SCAN+rVV10 single point with band energies, with its SCF unconverged, 13 runs (16 atoms, 224 k-points, spin-polarised): from 5.1 min (bands at 320 k-points) to 17 min (bands at 555 k-points) on 16 vCPUs, summing to 2.4 h.", "r²SCAN+rVV10 single point with band energies, 13 runs (16 atoms, 224 k-points, spin-polarised): from 8.8 min (bands at 555 k-points) to 25 min (bands at 320 k-points) on 32 vCPUs, summing to 3.7 h.", "BoltzTraP2, band interpolation and Boltzmann transport, 5 runs (16 atoms, 10 bands): from 2 s (50 irreducible k-points) to 18 s (2,222 irreducible k-points) on 4 vCPUs, summing to 36 s.", "Together these used 156 vCPU-hours."]}}